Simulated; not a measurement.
{"formula": "LaNi4Sb2", "space_group": "P4_2/mnm", "property": "electric field gradients and quadrupole couplings", "method": {"name": "r²SCAN", "program": "our DFT code", "known_error": "In our tests on 74 crystals, 83 quadrupole couplings of various elements lay typically 10% from the measured ones, and within 25% four times in five, though small ones can be far off."}, "notes": ["The gradients are for atoms at rest. Vzz is the tensor's principal value of largest size. A coupling is the size of eQVzz/h, for the isotope's tabulated quadrupole moment Q (Stone, IAEA, INDC(NDS)-0833, 2021).", "Spin–orbit coupling is left out, which can move the gradients at and beside Sb. In our tests it moved some heavy elements' by next to nothing, and Bi's in Bi₂Se₃ by over half.", "The gradient at Ni is less sure than the known error says. In our repeats of gradients over 0.3 × 10²¹ V/m² that passed our other checks, our DFT code's and VASP's sizes differed by over a quarter at 17 of 48 sites of Ni and 12 of 44 of Ir, against 4% of all others."], "caution": "Some of these results are doubtful; see the notes after them.", "structure": {"cell": {"a": 7.786, "c": 3.959}, "sites": [["La", "2a", 0, 0, 0], ["Ni", "8i", 0.1375, 0.5834, 0], ["Sb", "4f", 0.2786, 0.2786, 0]], "relaxed_in": "r²SCAN", "starting_structure": "a guess, made by putting other elements into a structure that a learned potential had relaxed, and scaling its cell"}, "values": {"sites": {"La": {"Vzz_1e21_V_per_m2": 4.19, "asymmetry": 0.75, "isotope": "139La", "quadrupole_coupling_size_MHz": 20.9, "highest_NQR_line_MHz": 4.2}, "Ni": {"Vzz_1e21_V_per_m2": -2.13, "asymmetry": 0.42, "isotope": "61Ni", "quadrupole_coupling_size_MHz": 8.36, "highest_NQR_line_MHz": 4.3}, "Sb": {"Vzz_1e21_V_per_m2": -13.8, "asymmetry": 0.98, "isotope": "121Sb", "quadrupole_coupling_size_MHz": 181, "highest_NQR_line_MHz": 48.0}}}, "ground_state": {"method": "r²SCAN", "program": "our DFT code", "energy_above_hull_meV_per_atom": 155, "magnetic_order": "none"}, "notes_on_the_results": {"notes": ["By Löwdin's projections, Sb's p orbital along the axis of Vzz holds 1.28 electrons, and the two across it 1.23 each on average. These counts move charge from anions to cations, so they compare only between sites with like neighbours, and to about 0.03 electron. In our tests an imbalance of under 0.2 electron followed the gradient poorly.", "At La and Ni, a coarser mesh of k-points may change the gradient by up to a quarter, or by 0.04 × 10²¹ V/m² where it is small.", "Where the asymmetry is near 1, Vzz's sign and axis say little."]}, "run_times": {"this_property": ["Our DFT code, r²SCAN single point with electric field gradients (14 atoms, 784 k-points): 20 s on 16 vCPUs (Intel Xeon).", "Our DFT code, r²SCAN single point with electric field gradients (14 atoms, 400 k-points): 56 s on 4 vCPUs (Intel Xeon).", "Our DFT code, r²SCAN single point (14 atoms, 400 k-points): 87 s on 4 vCPUs (Intel Xeon).", "Together these used 15 vCPU-minutes."]}}